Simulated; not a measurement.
{"formula": "Fe2TiSi", "space_group": "Fm-3m", "property": "point defect", "of": {"defect": "As on Si's site"}, "method": {"name": "r²SCAN supercell at one k-point, searched from several starting structures in PBEsol, corrected for its size, and set against HSE06's band edges", "program": "VASP 6.6.1, with our DFT code for the band edges and the permittivity, and pydefect 0.10.1 for the correction", "known_error": "Twenty donors' levels were 0.15 eV from measured ones on average, but the seven deeper than 0.1 eV were 0.4 off and the worst 1.4; formation energies were 0.5 eV off for Schottky and Frenkel pairs, nearly all in halides, and a like calculation of neutral oxygen vacancies was 0.8 eV off."}, "notes": ["Charges from +1 to −1 were calculated, in a supercell of 64 atoms whose images lie 9.8 Å apart. There, at one mean-value k-point, away from Γ, VASP relaxed eight defect structures with PBEsol, and then, with r²SCAN, the best at each charge that the defect held. A relaxation stops, often at its first step in the second functional, once it is predicted to gain under 4 meV more in the first or 8 meV in the second, and that gain is counted. One that runs out of steps may have up to 50 meV left. The size correction (after Kumagai and Oba) uses a static permittivity of 49.", "Only the nearest neighbours are listed, so longer bonds may be left out. HSE06 may make the gap of a non-magnetic compound of Fe far too wide, as it does pyrite's by over 1 eV, so levels may lie nearer one edge or both than is given. The edges' error also passes into the formation energies of charged states, and of those with a shallow or localised carrier.", "The remaining notes are on the crystal's structure and ground state.", "In an intermetallic compound, boride, carbide or silicide of a transition metal, the gap in r²SCAN can be too wide as well as too narrow."], "values": {"host_band_gap_eV": 1.93, "stable_charges": [1, 0], "transition_levels": [{"charges": "+1/0", "above_valence_band_eV": 1.92, "below_conduction_band_eV": 0.01, "kind": "shallow donor"}], "formation_energy_with_fermi_level_at_valence_band_top_eV": {"+1": 0.47, "0": 2.4}, "formation_energy_with_fermi_level_in_mid_gap_eV": 1.44, "growth_for_these_energies": {"favours_the_defect": "most", "chemical_potentials_from_elements_at_0_K_eV": {"As": -1.08, "Si": -1.07}, "in_equilibrium_with": ["elemental Fe", "solid TiAs from the Materials Project"]}}, "structure": {"cell": {"a": 5.644}, "sites": [["Fe", "8c", 0.25, 0.25, 0.25], ["Ti", "4a", 0, 0, 0], ["Si", "4b", 0.5, 0.5, 0.5]], "relaxed_in": "r²SCAN", "starting_structure": "a calculated one from the Materials Cloud three-dimensional crystals database, as copied in the data set Massive Atomic Diversity"}, "ground_state": {"method": "r²SCAN", "program": "our DFT code", "energy_above_hull_meV_per_atom": 0, "magnetic_order": "none"}, "notes_on_the_results": {"notes": ["Aligned by the mean electrostatic potential, HSE06's valence-band top lies 0.52 eV below r²SCAN's, and its conduction-band bottom 0.64 eV above r²SCAN's, whose gap is 0.77 eV with the supercell's settings. Unless it is said below, a deep level stays put while those edges move, so its depth changes by that edge's shift.", "The level (+1/0) is shallow: no deeper state of its electron was found by a search that began in PBEsol, and a hydrogen-like model with a calculated band mass of 1.3 free-electron masses binds it by under 0.01 eV.", "At a charge of +1, it has 8 Fe at 2.46 Å and 6 Ti at 2.84 Å, where Si had 8 Fe at 2.44 Å and 6 Ti at 2.82 Å.", "This method can miss carriers that trap themselves on low-spin Co in its oxides, so it may miss one on Fe here, and a shallow level may in truth be deep. At a charge of −1 the extra electrons spread widely from each of the search's usual starting structures that settled in PBEsol, whose conduction band lies too low. So three distorted starting structures were relaxed again at a k-point where that band lies 0.17 eV higher. None gave a settled structure with those electrons localised in the gap. A DX centre isn't ruled out."]}, "run_times": {"this_property": ["Our DFT code, r²SCAN single point (4 atoms, 6×6×6 k-mesh): 4 s on 4 vCPUs (AMD EPYC).", "Our DFT code, HSE06 single point with band energies (4 atoms, 7×7×7 k-mesh, bands at 1 k-point): 14 s on 16 vCPUs (AMD EPYC).", "Our DFT code, r²SCAN single point with band energies (4 atoms, 432 k-points, bands at 4 k-points): 4 s on 4 vCPUs (AMD EPYC).", "Our DFT code, r²SCAN DFPT Γ-point phonons, permittivity and Born charges with their ground state (4 atoms, 8×8×8 k-mesh, further k-points of its own for the field's response): 17 s on 4 vCPUs (AMD EPYC).", "pydefect, finite-size charge corrections, 7 runs: 2 to 3 s each on 4 vCPUs (AMD EPYC), summing to 15 s.", "Its runs, timed or not, include those on the perfect crystal, and any on an element, but not those behind its hull of competing phases."]}}